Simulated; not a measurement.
{"title": "Diffusion of Co through IrAl, by Al vacancies", "series": ["Co in intermetallic compounds, on a host atom's site", "Guests in IrAl, on the Al site"], "method": "Plane-wave PAW DFT in our DFT code, in a neutral periodic cell of the ideal crystal, of fixed size, at 0 K, with no zero-point energy or spin–orbit coupling. The learned potential PET-OMat-S 1.0 proposed starting structures, and gives none of the values. r²SCAN relaxed them with quicker settings: a 2×2×2 k-mesh, a smearing of 0.2 eV, coarser grids, larger cores for a host's late metals, and plane waves that fade out around 390 eV. r²SCAN's energies are single points at those structures, on a 5×5×5 mesh (interpolated from a coarser one) with that cutoff at 570 eV and a search for lower electronic and magnetic states, and are extrapolated from a smearing of 0.1 eV to none. PBEsol, RPBE and optB86b-vdW gave single points on the coarse mesh, with spin only where r²SCAN has moments and with those structures stretched to each one's own lattice, and take r²SCAN's correction for the mesh.", "search": "The potential found 13 forms and tried 83 paths between them. r²SCAN then made 13 relaxations, screened the saddles that could matter by single points, and made 2 climbing-image elastic bands, from bent starts. No saddle's vibrations were calculated. The search allows one vacancy, within 5.4 Å of the guest, and at most one host atom on a wrong site, so it leaves out clusters of vacancies. This is diffusion through the perfect lattice, while in a real film grain boundaries are often much faster.", "definitions": "The migration barrier is the highest saddle of the lowest path found on which the guest can travel without end, over the defect's lowest form. The pair has to travel as a whole, so the vacancy must also get round the guest, or leave it and come back. A binding energy is positive where the two attract. The activation energies are the highest saddle over the lone guest on its site, with and without the cost of making the vacancy, and hold at low temperature while few guests are paired. But where a vacancy costs less than the binding energy, most guests on these sites are paired in equilibrium, so the one with equilibrium vacancies counts from the pair, and equals the migration barrier. Clusters aren't allowed for. A guest that prefers another sort of site has to pay that difference too. A removed host atom joins its own pure element (face-centred cubic Ir; face-centred cubic Al), so energies for different sites aren't for one equilibrium. A relaxation volume is by how much the defect would swell a free crystal, and directions are on the conventional cell's three axes.", "known_errors": "Against measurements, the main method's activation energies with equilibrium vacancies, taken at a pure element's chemical potential or midway between the two and not at these records' narrower limits, were 51% off on average (2.25 eV, and at worst 101% too high, for Mo in MoSi₂) for 10 cases in TiC, ZrC, NbC, NiAl, MoSi₂, TiSi₂, CoSi₂ and TiN, and 9 were too high. That misses our mark for the values. The other functionals erred alike. The cell's size and the search's limits explain a part. The rest, which wasn't tested, is probably that real samples are off stoichiometry, and diffuse by clusters of defects or along boundaries. So diffusion in a real film may be many decades faster. The barrier wasn't checked apart from the other terms. In tests, a final mesh 1.6 times as dense moved 9 barriers by 0.01 eV on average (0.4% of their size, and 0.03 eV at most), and 21 vacancies' formation energies by 0.03 eV on average (1.4% of their size, and 0.13 eV at most). Cells of twice the size moved 14 barriers by 0.09 eV on average (3.0% of their size, and 0.39 eV at most), and 12 vacancies' formation energies by 0.07 eV on average (2.3% of their size, and 0.29 eV at most). VASP in our DFT code's place moved 7 barriers by 0.01 eV on average (0.3% of their size, and 0.02 eV at most), and 4 vacancies' formation energies by 0.01 eV on average (0.3% of their size, and 0.02 eV at most). The search can miss a lower path or form. Of 53 routes that a test searched again, twice as hard and with other potentials, 4 ended with a saddle or a resting form over 0.1 eV lower, and 2 with one that much higher, by up to 23% of the barrier. Binding energies are less sure in proportion. The denser mesh moved 7 of them by 0.03 eV on average (9% of their size, and 0.06 eV at most), and the larger cells moved 10 by 0.04 eV (10%, and 0.14 eV at most).", "host": {"name": "IrAl", "structure": "CsCl type", "space_group": "Pm-3m (221)", "r²SCAN lattice constants, Å": [2.994, 2.994, 2.994], "r²SCAN bulk modulus, GPa": 250, "supercell": "108 sites, at least 12.7 Å from their images", "formation energy, eV per atom": {"r²SCAN": -1.04, "PBEsol": -0.93, "RPBE": -0.92, "optB86b-vdW": -0.93}, "r²SCAN mean Bader charges, e": {"Ir": -2.33, "Al": 2.33}}, "values": {"migration barrier, eV": {"r²SCAN": 2.65, "PBEsol": 2.87, "RPBE": 2.48, "optB86b-vdW": 2.68}, "vacancy's formation energy, eV": {"against pure Al": {"r²SCAN": 1.37, "PBEsol": 1.52, "RPBE": 1.24, "optB86b-vdW": 1.32}}, "binding energy of the lowest pair, eV": {"r²SCAN": -0.18, "PBEsol": -0.17, "RPBE": -0.17, "optB86b-vdW": -0.18}, "activation energy at a fixed concentration of vacancies, eV": {"r²SCAN": 2.84, "PBEsol": 3.04, "RPBE": 2.65, "optB86b-vdW": 2.85}, "r²SCAN binding energy of a pair 5.19 Å apart, partly with the quicker settings, eV": -0.18, "the path's highest hop that moves the guest": {"in which": "the guest moves 2.9 Å", "its top over the lowest pair, eV": {"r²SCAN": 2.65, "PBEsol": 2.87, "RPBE": 2.48, "optB86b-vdW": 2.68}}, "directions": "That barrier is for travel in all three dimensions.", "agreement": "r²SCAN, PBEsol, RPBE and optB86b-vdW put the migration barrier from 2.48 to 2.87 eV, a spread of 15% of r²SCAN's value."}, "rates": {"about": "Each is log₁₀ of a rate in s⁻¹, as ν exp(−E/kT) with that functional's energy. ν is 4.7 THz, the frequency in a sine-shaped well of the limiting hop's r²SCAN height, length and mass. That leaves out the entropy and the number of equivalent hops, which can add two or more decades, and an error of 0.1 eV is 0.75 decades at 400 °C.", "one pair's passages over the highest saddle": {"100 °C": {"r²SCAN": -23.2, "PBEsol": -26.2, "RPBE": -20.8, "optB86b-vdW": -23.5}, "400 °C": {"r²SCAN": -7.2, "PBEsol": -8.9, "RPBE": -5.9, "optB86b-vdW": -7.4}, "800 °C": {"r²SCAN": 0.2, "PBEsol": -0.8, "RPBE": 1.0, "optB86b-vdW": 0.1}}}, "the lowest form, in r²SCAN": {"form": "The guest is on a site of Al, 0.01 Å from its centre. Empty site: Al (4.2 Å from the guest).", "guest's nearest atoms' distances, Å": {"Ir": [2.6, 2.6, 2.62, 2.62, 2.62, 2.62, 2.63, 2.63], "Al": [2.94, 2.94, 2.95, 2.95, 2.97, 2.97]}, "guest's Bader charge, e": 0.53, "guest's Bader volume, Å³": 9.7, "guest's moment, μB": 2.04, "relaxation volume, Å³": -8.3, "atoms around the guest (x y z from it, Å)": "Ir 1.49 1.51 1.50; Ir 1.50 -1.51 1.50; Ir 1.51 1.50 -1.53; Ir 1.51 -1.50 -1.53; Ir -1.53 -1.50 1.51; Ir -1.53 1.50 1.51; Ir -1.52 -1.51 -1.52; Ir -1.52 1.51 -1.52; Al 0.01 -2.94 0.01; Al 0.01 2.94 0.01; Al 2.95 0.00 0.05; Al 0.05 0.00 2.95; Al -0.01 0.00 -2.97; Al -2.97 0.00 -0.01"}, "the highest saddle, in r²SCAN": {"on a hop in which": "the guest moves 2.9 Å", "guest's nearest atoms' distances, Å": {"Ir": [2.35, 2.35, 2.35, 2.35]}, "guest's Bader charge, e": 0.49, "guest's Bader volume, Å³": 11.9, "guest's moment, μB": 1.95, "relaxation volume, Å³": 0.1, "atoms around the guest (x y z from it, Å)": "Ir 0.00 1.66 -1.66; Ir 0.00 -1.66 -1.66; Ir 0.00 1.66 1.66; Ir 0.00 -1.66 1.66; Al 1.47 0.00 -2.94; Al -1.47 0.00 -2.94; Al 1.48 2.94 0.00; Al -1.48 0.00 2.94; Al -1.48 2.94 0.00; Al 1.48 0.00 2.94; Al 1.48 -2.94 0.00; Al -1.48 -2.94 0.00"}, "path": {"about": "Energies here are r²SCAN's with the quicker settings, over form A, which is the lowest with the final ones. These hops can be repeated without end, and each round advances the guest by 2.12 Å along [1 0 -1] on average.", "forms": {"A": {"energy, eV": 0.0, "form": "The guest is on a site of Al, 0.01 Å from its centre. Empty site: Al (4.2 Å from the guest)."}, "B": {"energy, eV": 0.36, "form": "The guest is on a site of Al, 0.05 Å from its centre. Empty site: Al (2.9 Å from the guest)."}}, "hops": [{"from": "A", "to": "B", "in which": "an atom of Al moves 2.86 Å", "top, eV": 2.51}, {"from": "B", "to": "B", "in which": "the guest moves 2.9 Å", "top, eV": 2.62}, {"from": "B", "to": "A", "in which": "an atom of Al moves 2.86 Å", "top, eV": 2.51}]}, "notes_on_the_results": {"doubts": ["In r²SCAN this ideal crystal would gain by forming vacancies at any chemical potentials, so a real one probably differs from it, and nothing is given for an equilibrium."]}, "run_times": ["r²SCAN relaxation of the perfect supercell, in our DFT code (108 atoms): 48 s on 16 vCPUs (AMD EPYC).", "r²SCAN single points at the full cutoff, on the fine mesh with a search for lower electronic states, and on the coarse mesh, in our DFT code, 6 runs (107 to 108 atoms): 36 to 115 s each on one H100.", "single points in PBEsol, RPBE, optB86b-vdW, in our DFT code, 4 runs (107 to 108 atoms): 11 to 112 s each on one H100.", "relaxations of a reference crystal or molecule in each functional, in our DFT code, 8 runs (1 to 2 atoms): 6 to 39 s each on 8 vCPUs (AMD EPYC).", "a search for forms and paths with the learned potential PET-OMat-S 1.0, which only proposes structures (107 atoms): 696 s on 8 vCPUs (AMD EPYC).", "a stretch of the search for the lowest path, which is many r²SCAN relaxations and elastic bands, in our DFT code (107 atoms): 198 s on one H100.", "a search for single sites' forms with the learned potential PET-OMat-S 1.0, which only proposes structures, 2 runs (107 to 108 atoms): 27 to 178 s each on 4 vCPUs (Intel Xeon).", "r²SCAN relaxations of one site, in our DFT code, 2 runs (107 to 108 atoms): 69 to 473 s each on 8 vCPUs (AMD EPYC)."]}